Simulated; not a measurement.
{"formula": "BiIn2IrO8", "space_group": "Cmmm", "property": "dielectric response", "method": {"name": "r²SCAN finite displacements for the vibrations and the Born charges, by forces and Berry phases, and PBEsol+U (U = 2.5 eV on Ir) perturbation theory for the electronic permittivity, at 0 K, in its magnetic order and averaged over that order's domains", "program": "dft", "known_error": "In our tests on magnetic insulators, nearly all with a U, PBEsol's electronic permittivity on its own structures was typically 17% above the measured one (17 crystals, whose mean errors ran from 5 to 40%), and in CrN, where it stood in as it does here, both permittivities were about 35% above those of one measured film, but no tested crystal had a moment on a 4d or 5d metal."}, "notes": ["The indices and the reflectance, at normal incidence, hold well below the gap and above the vibrations, and the polarisability is by Clausius and Mossotti's relation. A single permittivity is a mean over directions, and the single index and the reflectance follow from the mean electronic permittivity. The principal indices are listed lowest first, and the birefringence is their spread.", "Tensors have x along a and y in the plane of a and b, and a Born tensor is that of the atom at its site's listed position, with a row for each direction of the field. An element's sites are numbered in the structure's order.", "The listed frequencies are harmonic, at Γ and transverse, with each degenerate set given once. Stability away from Γ wasn't calculated.", "The values leave out spin–orbit coupling.", "The remaining notes are on the crystal's structure and ground state.", "The magnetic orders were compared without spin–orbit coupling, which is strong on Ir, and can change which is lowest.", "r²SCAN can choose the wrong magnetic order, or give one to a crystal that really has none."], "caution": "Some of these results are doubtful; see the notes after them.", "values": {"static_permittivity": 20.5, "electronic_permittivity": 9.08, "ionic_permittivity": 11.4, "refractive_index": 3.01, "principal_refractive_indices": [2.459, 3.16, 3.349], "birefringence": 0.89, "reflectance_below_the_gap": 0.252, "electronic_polarisability_Å3_per_formula_unit": 26.5, "static_permittivity_tensor": [[25.0, 0, 0], [0, 18.1, 0], [0, 0, 18.3]], "electronic_permittivity_tensor": [[9.99, 0, 0], [0, 6.05, 0], [0, 0, 11.2]], "born_charges_e": [{"site": "Bi", "mean": 4.8, "tensor": [[4.94, 0, 0], [0, 2.67, 0], [0, 0, 6.78]]}, {"site": "In", "mean": 4.13, "tensor": [[4.76, 0, 0], [0, 4.2, 0], [0, 0, 3.42]]}, {"site": "Ir", "mean": 4.37, "tensor": [[7.19, 0, 0], [0, 3.23, 0], [0, 0, 2.69]]}, {"site": "O1", "mean": -2.38, "tensor": [[-3.18, 0, 0], [0, -1.28, 0], [0, 0, -2.69]]}, {"site": "O2", "mean": -2.7, "tensor": [[-5.21, 0, 0], [0, -1.07, 0], [0, 0, -1.83]]}, {"site": "O3", "mean": -1.81, "tensor": [[-1.21, 0, 0], [0, -2.4, 0.68], [0, 1.12, -1.82]]}], "infrared_active_frequencies_cm-1": [96, 122, 154, 167, 192, 193, 241, 290, 318, 422, 457, 497, 519, 547, 552, 605, 654], "permittivity_that_each_adds": [1.59, 0.34, 0.81, 1.18, 1.91, 0.62, 0.57, 0.18, 0.66, 1.3, 0.0, 0.08, 0.54, 0.03, 1.06, 0.44, 0.04], "other_optical_frequencies_cm-1": [88, 104, 139, 218, 250, 260, 282, 347, 424, 457, 494, 512, 597, 598, 674, 750], "highest_polar_longitudinal_frequency_cm-1": 675}, "structure": {"cell": {"a": 6.732, "b": 6.913, "c": 6.536}, "sites": [["Bi", "2a", 0, 0, 0], ["In", "4l", 0, 0.5, 0.2564], ["Ir", "2d", 0, 0, 0.5], ["O", "4g", 0.3078, 0, 0], ["O", "4h", 0.2855, 0, 0.5], ["O", "8n", 0, 0.1839, 0.2697]], "relaxed_in": "r²SCAN", "starting_structure": "a calculated one from the Alexandria database"}, "ground_state": {"method": "r²SCAN", "program": "dft", "energy_above_hull_meV_per_atom": 8, "magnetic_order": "antiferromagnetic"}, "notes_on_the_results": {"notes": ["Perturbation theory here doesn't take r²SCAN with spin, so the electronic permittivity is PBEsol+U's, on the same structure. HSE06 gave no electronic permittivity. The response to a field didn't converge with the k-points of our usual mesh, and no finer one was run. So PBEsol stood in for HSE06, with a U of 2.5 eV on Ir. In our tests PBEsol+U's value was 8 to 34% above HSE06's in seven magnets, and 81% in one with a narrow gap, so it doesn't compare well with another crystal's in HSE06.", "Of the 11.4 that the ions add to the mean permittivity, 1.91 comes from the vibration at 192 cm⁻¹ (kinetic energy 59% In, 21% Bi and 20% O), 1.59 from that at 96 cm⁻¹ (56% Bi, 23% Ir and 21% O) and 1.30 from that at 422 cm⁻¹ (79% O and 14% Ir). The polar vibrations' mean frequency, weighted by what each adds and taken over inverse squares, is 174 cm⁻¹.", "The lowest optical vibration's kinetic energy is 100% O, and the highest one's 100% O.", "With so narrow a gap the electronic permittivity can be far off.", "The structure's symmetry forbids piezoelectricity.", "For comparison, the crystal was relaxed again and calculated wholly in PBEsol, with a U of 2.5 eV on Ir. Its volume there is the same. Its gap on the k-mesh is then 0.54 eV. That gives a mean electronic permittivity of 9.15 and a static one of 21.3, with the lowest vibration at 74 cm⁻¹. That relaxation, and any run in PBEsol with phonons or Berry phases, count in this record's times, but not in its values.", "A separate calculation in HSE06, on the structure that is given, and free to go on to a finer k-mesh, gave a mean electronic permittivity of 6.26. HSE06 was usually the nearer to measurement in our tests on magnets, so this record's electronic permittivity and indices may be too high by more than its known error says. But with so narrow a gap HSE06's can be far off too.", "The remaining notes are on the crystal's structure and ground state.", "Without a U, the gap in r²SCAN of a compound with moments on an open d shell can be several times too narrow."]}, "run_times": {"this_property": ["r²SCAN finite-difference Γ-point phonons with their ground state (24 atoms, 120 k-points, spin-polarised): 9.1 min on 16 vCPUs (AMD EPYC).", "r²SCAN single point with Berry-phase polarisation, 22 runs (24 atoms, 200 k-points, spin-polarised): 29 s to 2.6 min each on 16 vCPUs, summing to 25 min.", "HSE06 single point (24 atoms, 30 k-points, spin-polarised): 37 s on 16 vCPUs (AMD EPYC).", "HSE06 DFPT permittivity and Born charges with their ground state (24 atoms, 30 k-points, spin-polarised): 62 min on 32 vCPUs (Intel Xeon).", "PBEsol+U single point, 6 runs (24 atoms, spin-polarised): from 9 s (16 k-points, light settings) to 18 s (32 k-points) on 4 vCPUs, summing to 85 s.", "PBEsol+U single point, 3 runs (24 atoms, spin-polarised): from 9 s to 16 s (both of those: 120 k-points) on 16 vCPUs (AMD EPYC), summing to 38 s.", "PBEsol+U search for the lowest filling of the orbitals, 3 runs (24 atoms, 12 k-points, spin-polarised, light settings): 7 to 12 s each on 4 vCPUs, summing to 26 s.", "PBEsol+U single point with band energies, 5 runs (24 atoms, 120 k-points, spin-polarised): from 15 s (bands at 38 k-points) to 33 s (bands at 133 k-points) on 16 vCPUs (AMD EPYC), summing to 1.9 min.", "PBEsol+U DFPT permittivity and Born charges with their ground state (24 atoms, 120 k-points, further k-points of its own for the field's response, spin-polarised): 77 s on 16 vCPUs (AMD EPYC).", "PBEsol+U relaxation (24 atoms, 54 k-points, spin-polarised, 6 steps): 15 s on 16 vCPUs (AMD EPYC).", "PBEsol+U DFPT Γ-point phonons, permittivity and Born charges with their ground state (24 atoms, 120 k-points, further k-points of its own for the field's response, spin-polarised): 3.3 min on 16 vCPUs (AMD EPYC).", "Together these used 45 vCPU-hours."]}}